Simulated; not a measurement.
{"formula": "La2Ta3O8S2", "space_group": "Pnnm", "property": "point defect", "of": {"defect": "Cl on O's site", "site": ["O", "8h", 0.0558, 0.3976, 0.2559]}, "method": {"name": "HSE06 supercell at one k-point, with the atoms held where r²SCAN left them after a search in PBEsol, and corrected for its size", "program": "VASP 6.6.1, with our DFT code for the band gap and the permittivities, and pydefect 0.10.1 for the correction"}, "notes": ["Only the nearest neighbours are listed, so longer bonds may be left out.", "The remaining notes are on the crystal's structure and ground state.", "The gap in r²SCAN is typically 20 to 30% too narrow, by our tests."], "caution": "Some of these results are doubtful; see the notes after them.", "values": {"host_band_gap_eV": 1.8, "stable_charges": [1, 0], "further_charges_may_be_stable": true, "transition_levels": [{"charges": "+1/0", "above_valence_band_eV": 1.2, "below_conduction_band_eV": 0.6}]}, "structure": {"cell": {"a": 9.893, "b": 11.83, "c": 7.657}, "sites": [["La", "4g", 0.2055, 0.3353, 0], ["La", "4g", 0.2713, 0.8449, 0], ["Ta", "4e", 0, 0, 0.287], ["Ta", "8h", 0.1365, 0.5809, 0.2502], ["O", "4g", 0.1332, 0.554, 0], ["O", "4g", 0.3493, 0.0498, 0], ["O", "8h", 0.0558, 0.3976, 0.2559], ["O", "8h", 0.1969, 0.9756, 0.2656], ["O", "8h", 0.2129, 0.7226, 0.25], ["S", "4g", 0.0195, 0.1327, 0], ["S", "4g", 0.4822, 0.6536, 0]], "relaxed_in": "r²SCAN", "starting_structure": "a calculated one from the Materials Project"}, "ground_state": {"method": "r²SCAN", "program": "our DFT code", "energy_above_hull_meV_per_atom": 0, "magnetic_order": "none"}, "notes_on_the_results": {"notes": ["Charges from +1 to −1 were calculated, in a supercell of 120 atoms whose images lie 12.5 Å apart. There, at one mean-value k-point, away from Γ, VASP relaxed twelve defect structures with PBEsol, and then, with r²SCAN, the best at each charge that the defect held. A relaxation stops, often at its first step in the second functional, once it is predicted to gain under 4 meV more in the first or 8 meV in the second, and that gain is counted. One that runs out of steps may have up to 50 meV left. The size correction (after Kumagai and Oba) uses a static permittivity of 17 to 29 by axis. Of three sites it is on the one that is lowest at a charge of +1, by 0.31 and 1.56 eV in PBEsol. Its other charges were started only there, and on another site its levels may differ. Of the five sites that O has, only three were calculated.", "VASP then ran HSE06 on four of the defect's structures and on the perfect cell, with the atoms held. Those are the states that were stable in r²SCAN or might become so, and the hybrid hasn't tested any other charge. The valence-band top is the perfect cell's highest level, moved by r²SCAN's step from its k-point to the true top, and the gap of 1.8 eV is HSE06's by our DFT code. These values leave out spin–orbit coupling, which narrows the ground state's gap by 0.02 eV.", "As the Fermi level rises through the gap, the defect's charge goes from +1 to 0. (+1/0) lies 1.20 eV above the valence-band top and 0.60 eV below the conduction-band bottom. No negative state was found to be stable in the gap (but no starting structure put a second electron into the first one's distortion).", "Counting from the valence-band top, the study from r²SCAN's energies, in the same gap, has (+1/0) at 1.05 eV. That study's energy at a charge of 0 isn't plain r²SCAN's, whose self-interaction tends to spread a carrier. The trapped electron's energy is taken from its orbital, as calculated in the same structure without that carrier.", "At a charge of +1, it has 2 Ta at 2.41 to 2.83 Å, 2 La at 2.81 Å and 4 O at 2.90 to 2.93 Å, where O had 2 Ta at 1.92 to 2.31 Å, 2 La at 2.56 to 2.61 Å and 4 O at 2.62 to 3.09 Å, and lies 0.5 Å off the site. At a charge of 0, with one unpaired electron and 59% of the atoms' spin on one Ta, it has 2 Ta at 2.37 to 2.83 Å, 2 La at 2.77 to 2.80 Å and 2 O at 2.89 Å, where O had 2 Ta at 1.92 to 2.31 Å, 2 La at 2.56 to 2.61 Å and 2 O at 2.62 to 3.09 Å, and lies 0.5 Å off the site.", "With self-interaction taken out, the study in r²SCAN traps an electron 0.75 eV from the conduction-band bottom, at a charge of 0. Methods can differ by half an eV or more on such a carrier, even on one structure.", "At a charge of −1 the extra electrons spread widely from each of the search's usual starting structures that settled in PBEsol, whose conduction band lies too low. So four distorted starting structures were relaxed again at a k-point where that band lies 0.07 eV higher. The lowest structure that kept those electrons localised gave no such state back at the usual k-point, with its atoms held. A DX centre isn't ruled out."], "on_the_method": {"known_error": "Twenty donors' levels were 0.13 eV from measured ones on average, but the eight deeper than 0.1 eV were 0.3 off and the worst 1.2."}}, "run_times": {"this_property": ["Our DFT code, r²SCAN single point (60 atoms, 12 k-points): 35 s on 4 vCPUs (AMD EPYC).", "Our DFT code, HSE06 single point with band energies (60 atoms, 12 k-points, bands at 2 k-points): 12 min on 32 vCPUs (AMD EPYC).", "Our DFT code, r²SCAN single point with band energies (60 atoms, 24 k-points, bands at 4 k-points): 19 s on 16 vCPUs (AMD EPYC).", "Our DFT code, r²SCAN DFPT Γ-point phonons, permittivity and Born charges with their ground state (60 atoms, 24 k-points, further k-points of its own for the field's response): 13 min on 16 vCPUs (Intel Xeon).", "pydefect, finite-size charge corrections, 23 runs: 2 to 5 s each on 4 vCPUs, summing to 58 s.", "Its runs, timed or not, include those on the perfect crystal, and the semilocal search for the defect's structures."]}}